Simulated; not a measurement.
{"formula": "Al2CrS4", "space_group": "I-4", "property": "surface energy and band edges", "of": {"face": "(1 1 0)", "terminations": ["half a plane of S, with half a plane of Al at 0.10 Å, half a plane of S at 0.19 Å and S at 2.02 Å beneath it as cut", "half a plane of S, with half a plane of Al at 0.10 Å, half a plane of S at 0.19 Å and S at 2.02 Å beneath it as cut"]}, "method": {"name": "r²SCAN on a slab", "program": "dft"}, "notes": ["The cut isn't flat, but goes round some atoms.", "The cut breaks 5.3 Al–S (2.26 Å) and 2.6 Cr–S (2.42 Å) bonds per nm², for the two new faces together.", "The slab's two sides end in the same planes, but their atoms may lie differently, so its energy and stress are their means, and any pair of numbers has one for each.", "The slab is bare and stoichiometric. A learned potential (PET-OMat) chose its cut and starting positions, from which r²SCAN relaxed it, with its middle held.", "The remaining notes are on the crystal's structure and ground state.", "r²SCAN can choose the wrong magnetic order, or give one to a crystal that really has none."], "caution": "Some of these results are doubtful; see the notes after them.", "structure": {"cell": {"a": 5.701, "c": 9.43}, "sites": [["Al", "2a", 0, 0, 0], ["Al", "2c", 0, 0.5, 0.25], ["Cr", "2b", 0, 0, 0.5], ["S", "8g", 0.2265, 0.2494, 0.1253]], "relaxed_in": "r²SCAN", "starting_structure": "a calculated one from the Alexandria database", "slab": {"atoms": 70, "thickness_A": 20.2, "surface_cell": {"a": 6.2, "b": 12.41, "gamma": 98.9}}}, "values": {"mean_surface_energy_J_per_m2": null, "ionisation_energy_eV": null, "electron_affinity_eV": null}, "ground_state": {"method": "r²SCAN", "program": "dft", "energy_above_hull_meV_per_atom": 64, "magnetic_order": "antiferromagnetic"}, "notes_on_the_results": {"notes": ["More than 3.5 Å below the face, neighbouring atoms move 0.5 Å against each other as the slab relaxes, so it may no longer be a piece of this crystal. So its figures are unreliable, and none is given as a value.", "The remaining notes are on the crystal's structure and ground state.", "Another structure of this formula, one from the Materials Project in space group Imma, lies 31 meV per atom below the crystal.", "Without a U, the gap in r²SCAN of a compound with moments on an open d shell can be several times too narrow."], "on_the_method": {"known_error": "None applies, since it gives no value."}}, "run_times": {"this_property": ["The learned potential PET-OMat, first guess at the structure, which DFT may not use (14 atoms): 8 s on 4 vCPUs (Intel Xeon).", "The learned potential PET-OMat, screening and relaxations of candidate slabs, 4 runs (at most 96 atoms): from 84 s (1 face) to 6.5 min (13 faces) on 16 vCPUs, summing to 11 min.", "r²SCAN single point, 25 runs (spin-polarised): from 21 s (14 atoms, 100 k-points) to 21 min (70 atoms, 54 k-points, cell with vacuum) on 16 vCPUs, summing to 1.8 h.", "r²SCAN single point, 2 runs (140 atoms, 30 k-points, spin-polarised, cell with vacuum): 8.0 to 8.9 min each on 32 vCPUs (AMD EPYC).", "r²SCAN relaxation in a fixed cell, 7 runs (spin-polarised, cell with vacuum): from 92 s (84 atoms, 4 k-points, 7 steps) to 22 min (84 atoms, 6 k-points, 14 steps) on 16 vCPUs, summing to 67 min.", "r²SCAN relaxation in a fixed cell (140 atoms, 12 k-points, spin-polarised, cell with vacuum, 18 steps): 14 min on 32 vCPUs (AMD EPYC).", "r²SCAN single point with band energies, 3 runs (spin-polarised): from 14 s (14 atoms, 75 k-points, bands at 1 k-point) to 11 min (70 atoms, 45 k-points, bands at 17 k-points, cell with vacuum) on 16 vCPUs (Intel Xeon), summing to 20 min.", "r²SCAN single point with band energies (14 atoms, 24 k-points, bands at 1 k-point, spin-polarised): 9 s on 4 vCPUs (AMD EPYC).", "r²SCAN single point with band energies (140 atoms, 30 k-points, bands at 14 k-points, spin-polarised, cell with vacuum): 8.6 min on 32 vCPUs (AMD EPYC).", "HSE06 single point with band energies (14 atoms, 24 k-points, bands at 5 k-points, spin-polarised): 50 s on 16 vCPUs (Intel Xeon).", "HSE06 single point (84 atoms, 4 k-points, spin-polarised, cell with vacuum): 5.9 min on 16 vCPUs (AMD EPYC).", "Together these used 78 vCPU-hours.", "These runs were for 6 cuts of its faces together."]}}